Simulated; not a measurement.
{"step": "Ti(cyclo[CCHCHCHCH])* → Ti* + cyclo[CCHCHCHCH]*", "face": "γ-TiAl(110)", "about": "Part of a network of reactions for the thermal atomic layer deposition of TiAl on itself. The slab was cut from the crystal at rev-vdW-DF2's lattice (a = 2.808, c = 4.064 Å), and is 8.4 Å thick, with its lowest 57% of atoms held and Al outermost. Its indices are those of the usual four-atom cell, whose a is √2 times that one. In rev-vdW-DF2 it had the lowest surface energy, by only 1 to 3%, of 8 endings of 5 low-index faces that aren't polar, each in its smallest cell, at chemical potentials midway between those of the film's equilibria with its two neighbouring solids. In rev-vdW-DF2's tests of this slab with Cl, CO and an adatom, a finer k-mesh than the energies' moved an energy of adsorption by up to 0.02 eV (1.3%), a wider cell (where the site was the same) by 0.02 eV (1.4%), and more held layers by 0.09 eV (6.0%), where the percentages are of those energies' mean size. The film is taken to be this form of the crystal, though it may grow in another, or be amorphous. The clean slab has no moment in rev-vdW-DF2, but r²SCAN+rVV10 has a magnetic state that is 5 meV an atom lower, which isn't used.", "method": "Plane-wave PAW DFT in our DFT code. rev-vdW-DF2 made the structures and vibrations, from starts that learned potentials proposed, and r²SCAN+rVV10, optB88-vdW and RPBE are single points on those structures. optB88-vdW is close kin to rev-vdW-DF2, so their agreement shows little, and RPBE has no dispersion, so it binds large fragments too weakly. A star marks what is adsorbed. Each fragment is alone in its cell on a clean face, where a film that grows is crowded and rough. Energies are electronic, with no zero-point energy unless they say so. The slab is Al48Ti36, with its lowest 48 atoms held, in a cell of 1.37 nm² by 25 Å, with a dipole correction. Its k-mesh is 2×2 shifted for structures and 3×3 for energies, which are extrapolated from a Gaussian smearing of 0.2 eV. Each energy had a search for lower electronic states. rev-vdW-DF2's also tested for a magnet, and the other methods have spin only where it found one. Wavenumbers are with the slab held still, so by the reduced mass the stretch of a bond to one of its atoms is too low, by up to about half where that atom is much the lighter. Reactants and products are each at their lowest found, and apart, from runs that aren't among those timed here. Atoms count as bonded within 1.22 times the sum of their covalent radii plus 0.1 Å, and hollows of different stacking aren't told apart.", "search": "The learned potential PET-MAD began 32 scans, and refined the lowest, which it also tried at 24 other places. Another learned potential climbed from 32 copies of the lowest tops. DFT tried 3 of the lowest paths, and a lower one may exist. Moves between sites and conformers are taken to be faster than the step. One calculator jumped between all these structures, which is the likely cause of any warning on its trajectory's energy.", "known_errors": ["Against 15 barriers of small molecules on Ru, Rh, Ir and NiAl, derived from measurements (three are those of functionals that match molecular beams, one of them RPBE), the mean absolute error was 0.41 eV (46% of the mean size) in rev-vdW-DF2, 0.50 (55%) in r²SCAN+rVV10, 0.35 (39%) in optB88-vdW and 0.16 (18%) in RPBE. On average rev-vdW-DF2 put the 7 from the gas 0.56 eV (77%) too low, the 5 splittings on the surface 0.29 eV (31%) too low and the 3 recombinations 0.28 eV (22%) too high. In rev-vdW-DF2, 29 differences between them of over 0.2 eV (0.87 on average) were 58% off, and 86% had the right sign. So rev-vdW-DF2 missed our pass mark (0.2 eV and 25%, with differences under 50% off and 85% right in sign). RPBE met it. Trends between faces are barely tested. No measured case had a halogen, a precursor or a large ligand, or was on Mo or a silicide.", "In all 26 whole reactions that were checked against tabulated enthalpies (of metal halides, carbonyls and RuO₄), all four methods put the way from the gaseous precursor to the film too far uphill, by a mean 1.6 to 1.9 eV a molecule (47% to 57% of the mean size). Their spread doesn't show this error, and how it's shared among the steps is unknown.", "A random 162 steps were searched again on PET-MAD alone, about three times as hard and from another seed. In rev-vdW-DF2 its top was over 0.1 eV lower (about 14% of a typical barrier) in 24, and that much higher in 11. Only 10 of the lower ones were converged saddles that lead to the products, and those were at most 0.5 eV lower.", "As a test of the program alone, VASP made r²SCAN+rVV10 single points on the same structures for 1099 steps of smaller fragments without spin. Its barriers differed from our DFT code's by a mean 0.004 eV (0.6% of their mean size), and by at most 0.03."], "outcome": "The top is a saddle that was converged on DFT's forces, with a negative curvature along its mode. DFT relaxations from its two sides gave the structures before and after it. Those could stop at 0.05 eV/Å, so either may be a shelf and no true minimum.", "top_above_the_reactants_eV": {"rev-vdW-DF2": 2.17, "r²SCAN+rVV10": 2.4, "optB88-vdW": 2.11, "RPBE": 2.19, "range": "0.29 eV, 13% of their mean size (0.29 eV without RPBE)"}, "reaction_energy_eV": {"rev-vdW-DF2": 1.76, "r²SCAN+rVV10": 1.99, "optB88-vdW": 1.8, "RPBE": 2.14, "range": "0.38 eV, 20% of their mean size (0.23 eV without RPBE)", "signs": "agree"}, "rates": {"about": "By transition-state theory, at kT/h over the highest in free energy of the top and the two sides, with no tunnelling, diffusion or count of equivalent paths. Where two fragments meet, a constant is per site, and is to be multiplied by both coverages. The adsorbate's atoms vibrate harmonically on a rigid slab, with imaginary modes and those under 50 cm⁻¹ raised to that, which understates the entropy of what is loosely bound.", "°C": [200, 300, 400], "forward": {"rev-vdW-DF2_zero_point_change_to_the_top_eV": -0.05, "rev-vdW-DF2_prefactor_over_the_top_at_300_°C_per_s": "8.4e+12", "log10_rate_constant_per_s": {"rev-vdW-DF2": [-9.7, -5.7, -2.9], "r²SCAN+rVV10": [-12.2, -7.8, -4.6], "optB88-vdW": [-9.1, -5.2, -2.5], "RPBE": [-9.9, -5.9, -3.1], "range": [3.1, 2.6, 2.1], "range_without_RPBE": [3.1, 2.6, 2.1]}}, "backward": {"rev-vdW-DF2_zero_point_change_to_the_top_eV": 0.07, "rev-vdW-DF2_prefactor_over_the_top_at_300_°C_per_s": "1.7e+13", "log10_rate_constant_per_s": {"rev-vdW-DF2": [8.0, 9.0, 9.6], "r²SCAN+rVV10": [8.1, 9.0, 9.6], "optB88-vdW": [9.1, 9.8, 10.3], "RPBE": [11.9, 12.2, 12.3], "range": [3.9, 3.2, 2.7], "range_without_RPBE": [1.1, 0.8, 0.7]}}}, "in_rev-vdW-DF2": {"apart": {"Ti(cyclo[CCHCHCHCH])*": "Ti to 4 Al and 1 Ti; C to 1 Al", "Ti*": "Ti to 4 Al and 1 Ti", "cyclo[CCHCHCHCH]*": "C to 2 Al and 1 Ti; C to 1 Al; C to 1 Al and 2 Ti; H to 1 Ti"}, "along_the_path": {"before": {"eV_against_the_top_on_the_structures_mesh": -1.79, "parting_Ti1–C7_Å": 2.35, "bonded": "Ti to 4 Al and 2 Ti; C to 2 Al; C to 1 Al"}, "top": {"eV_against_the_top_on_the_structures_mesh": 0.0, "parting_Ti1–C7_Å": 3.93, "bonded": "Ti to 2 Al and 2 Ti; C to 2 Al; C to 1 Al"}, "after": {"eV_against_the_top_on_the_structures_mesh": -0.27, "parting_Ti1–C7_Å": 4.89, "bonded": "Ti to 4 Al and 1 Ti; C to 2 Al; C to 1 Al"}}, "at_the_top": {"bonds_to_the_slab_Å": {"Ti1–Ti(s)": [2.57, 2.82], "Ti1–Al(s)": [2.59, 2.61], "C2–Al(s)": [1.98, 2.36], "C9–Al(s)": [2.11]}, "own_bonds_Å": {"C2–C3": 1.43, "C3–C5": 1.41, "C5–C7": 1.4, "C2–C9": 1.48, "C7–C9": 1.43}, "bader_charge_e": -1.15, "bader_charges_e": {"Ti1": 0.35, "C2": -0.91, "C3": -0.07, "C5": -0.07, "C7": -0.08, "C9": -0.45}, "work_function_eV": {"clean": 4.29, "with_it": 4.01}, "d_band_centre_of_the_bonded_atoms_when_clean_eV": 1.13, "moment_of_the_cell_μB": 1.09, "largest_move_of_a_slab_atom_Å": 0.31, "wavenumbers_cm-1": "47i 61 94 147 186 195 205 221 286 582 597 706 726 788 821 837 870 986 1020 1050 1092 1155 1258 1307 1392 1427 3069 3086 3098 3115", "structure_Å": "Ti1 0.00 0.00 1.04; C2 -1.46 -4.78 1.48; C3 -0.21 -4.70 2.16; H4 0.62 -5.40 2.01; C5 -0.22 -3.65 3.09; H6 0.61 -3.38 3.75; C7 -1.47 -3.03 3.05; H8 -1.83 -2.24 3.70; C9 -2.27 -3.69 2.07; H10 -3.36 -3.69 2.06; Ti(s) 0.04 1.01 -1.32; Ti(s) 0.07 -1.67 -1.22; Al(s) -2.32 -0.31 -0.07; Al(s) 2.35 -0.37 -0.02; Al(s) -2.09 -6.10 0.14; Al(s) -2.03 -2.95 0.11"}}, "doubts": ["Some of these results are doubtful; see the notes after them."], "notes_on_the_results": {"doubts": ["Ti* has a moment, but r²SCAN+rVV10 would make the whole slab a magnet. So that method ran without spin, and its energy includes rev-vdW-DF2's change with spin, of -0.03 eV.", "The top has a moment, but r²SCAN+rVV10 would make the whole slab a magnet. So that method ran without spin, and its energy includes rev-vdW-DF2's change with spin, of -0.09 eV."]}, "run_times": ["a search for a fragment's poses with the learned potential PET-MAD (94 atoms): 827 s on 16 vCPUs (AMD EPYC).", "a search for a step's saddles with the learned potential PET-MAD (94 atoms): 5,781 s on 16 vCPUs (Intel Xeon).", "rev-vdW-DF2 search for a saddle and its ends in our DFT code, with the learned potential PET-MAD choosing the steps, 2 runs (94 atoms): 1,838 to 1,943 s each on 16 vCPUs (AMD EPYC, Intel Xeon).", "rev-vdW-DF2 relaxation of a slab in our DFT code (84 atoms): 24 s on 16 vCPUs (AMD EPYC).", "rev-vdW-DF2 single point on a slab in our DFT code, with a search for lower electronic states, 4 runs (84 to 94 atoms): 22 to 260 s each on 16 vCPUs (AMD EPYC).", "r²SCAN+rVV10 single point on a slab in our DFT code, with a search for lower electronic states, 2 runs (84 to 94 atoms): 85 to 228 s each on 16 vCPUs (AMD EPYC, Intel Xeon).", "optB88-vdW single point on a slab in our DFT code, with a search for lower electronic states, 2 runs (84 to 94 atoms): 35 to 205 s each on 16 vCPUs (AMD EPYC).", "RPBE single point on a slab in our DFT code, with a search for lower electronic states, 2 runs (84 to 94 atoms): 26 to 445 s each on 16 vCPUs (AMD EPYC).", "searches for saddles and their ends with a learned potential, and not DFT (94 atoms): 24 s on one shared H100.", "rev-vdW-DF2 force constants of an adsorbate by finite differences in our DFT code, 2 runs (94 atoms): 1,432 to 1,966 s each on 16 vCPUs (AMD EPYC, Intel Xeon)."]}